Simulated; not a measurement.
{"formula": "Co2GaAl", "space_group": "P4/mmm", "property": "magnetic ground state among collinear orders", "method": {"name": "r²SCAN", "program": "dft", "known_error": "On metals of V to Ni other than oxides and halides in our tests, it told rightly whether a magnet has a net moment or is an antiferromagnet in 82 of 96, made strong magnets' net moments 14% too large on average, and gave moments to 13 of 22 that have no magnetic order. Its competing phases and elements may have used one too. Put on one zero, their energies agreed within 0.13 meV per atom in nine of ten, but about one magnetic run in fifty ended in another state."}, "notes": ["The moments are spins alone, and a site's is that within a sphere whose radius is about 0.4 of its atom's shortest bond.", "r²SCAN can give a metal moments that are too large, or that the real one lacks, and can choose the wrong order."], "caution": "Some of these results are doubtful; see the notes after them.", "structure": {"cell": {"a": 2.868, "c": 5.591}, "sites": [["Co", "2g", 0, 0, 0.2491], ["Ga", "1c", 0.5, 0.5, 0], ["Al", "1d", 0.5, 0.5, 0.5]], "relaxed_in": "r²SCAN", "starting_structure": "a calculated one from the Materials Project"}, "values": {"magnetic_order": "antiferromagnetic", "kind_of_order_is_decided_in_this_method": true, "net_moment_μB_per_formula_unit": 0.0, "site_moments_μB": {"Co": [0.64, -0.64]}, "list_of_orders": [{"order": "the ground state's order (spins opposed in all of the Co–Co pairs at 2.81 Å and none at 2.85 Å)", "energy_meV_per_magnetic_atom": -32}, {"order": "spins opposed in all of the Co–Co pairs at 2.81 Å and half at 2.85 Å", "energy_meV_per_magnetic_atom": -26}, {"order": "spins opposed in none of the Co–Co pairs at 2.81 Å and half at 2.85 Å", "energy_meV_per_magnetic_atom": -23}, {"order": "spins opposed in half of the Co–Co pairs at 2.81 Å and half at 2.85 Å", "energy_meV_per_magnetic_atom": -22}, {"order": "parallel spins (0.3 μB on Co)", "energy_meV_per_magnetic_atom": 0}]}, "ground_state": {"method": "r²SCAN", "program": "dft", "energy_above_hull_meV_per_atom": 0}, "notes_on_the_results": {"notes": ["By their coarse meshes of k-points, the list's energies can be several meV off.", "Spins are opposed in all of the Co–Co pairs at 2.79 Å and in all at 2.81 Å. The spins form alternating (001) layers, 2.8 Å apart.", "This is the lowest state found from 13 collinear starts. The list's distances and energies, per Co, are from rougher runs with fewer k-points, on the structure relaxed from parallel spins. With the two compared states relaxed and with the full k-points, this state lies 34 meV per Co below parallel spins. The list leaves out further states, from −15.5 up."]}}